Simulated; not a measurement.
{"formula": "ScS0.233P0.767", "space_group": "Fm-3m", "property": "random alloy", "of": {"alloy": "ScS1-xPx", "x": 0.767}, "method": {"name": "r²SCAN on a special quasirandom cell of 60 atoms, at 0 K and without the entropy of mixing", "program": "The DFT code, and icet 4.0 for the arrangement", "known_error": "We have no test on such alloys, and in our tests on eight alloys of two metals, the mixing energy missed the measured or fitted one by 17 meV per atom on average, and by 48 in Cu–Au."}, "notes": ["Neither end member was found to have moments, and the cell was calculated without spin.", "The distances are means over each shared site's 6 nearest atoms.", "The formation energy is relative to hcp Sc (ferromagnetic in r²SCAN, unlike the real metal; the moments lower that metal by about 40 meV per Sc atom), black P (measured enthalpies usually start from red P or else from white P, which lies higher) and orthorhombic S₈."], "values": {"mixing_energy_meV_per_atom": -54.8, "interaction_parameter_eV_per_shared_site": -0.613, "formation_energy_eV_per_atom": -1.844, "density_g_per_cm3": 3.41, "volume_Å3_per_atom": 18.54, "volume_above_vegards_law_percent": 0.0, "mean_nearest_neighbour_distances_Å": {"Sc–S": 2.68, "Sc–P": 2.64}}, "structure": {"cell": {"a": 5.294}, "sites": [["Sc", "4a", 0, 0, 0], [{"S": 0.233, "P": 0.767}, "4b", 0.5, 0.5, 0.5]], "relaxed_in": "r²SCAN", "starting_structure": "one between the relaxed ScS and ScP, both begun in the structure of ScS, which is a calculated one from the Materials Project"}, "ground_state": {"method": "r²SCAN", "program": "dft", "energy_above_hull_meV_per_atom": 4}, "notes_on_the_results": {"notes": ["Among measured and predicted phases the hull is of Sc5P4S (I4/m) and Sc3P2S (Immm), and lies 59 meV per atom below the end members in this structure, from which the mixing energy is taken.", "The mixing energy takes the end members on the cell's own k-points, and would be −54.8 meV per atom with them on their usual meshes. In our tests on small cells of metals, the k-points left errors of up to 4 meV per atom in the mixing energy.", "The structure is the supercell's average, in ScS's symmetry, and the atoms lie up to 0.08 Å from its sites. A learned potential took the relaxation's first steps, and DFT finished it."]}, "run_times": {"this_property": ["r²SCAN single point, 4 runs (2 atoms): from 3 s (12×12×12 k-mesh, spin-polarised, light settings) to 4 s (6×6×6 k-mesh, spin-polarised) on 4 vCPUs (AMD EPYC), summing to 13 s.", "r²SCAN relaxation, 2 runs (2 atoms, 4 steps): 4 s (14×14×14 k-mesh) and 5 s (18×18×18 k-mesh) on 4 vCPUs (AMD EPYC).", "r²SCAN single point with band energies (2 atoms, 11×11×11 k-mesh, bands at 199 k-points): 4 s on 4 vCPUs (AMD EPYC).", "The learned potential PET-MAD, first guess at the structure, which DFT may not use (2 atoms): 11 s on 4 vCPUs (Intel Xeon).", "r²SCAN single point, 6 runs (2 atoms): from 4 s (6×6×6 k-mesh, spin-polarised) to 14 s (2,880 k-points) on 4 vCPUs, summing to 47 s.", "r²SCAN single point (60 atoms, 96 k-points): 3.8 min on 16 vCPUs (Intel Xeon).", "r²SCAN relaxation, 2 runs (2 atoms, 4 steps): 8 s (13×13×13 k-mesh) and 9 s (18×18×18 k-mesh) on 4 vCPUs (Intel Xeon).", "r²SCAN relaxation (60 atoms, 48 k-points, 4 steps): 2.6 min on 16 vCPUs (Intel Xeon).", "r²SCAN single point with band energies (2 atoms, 11×11×11 k-mesh, bands at 182 k-points): 5 s on 4 vCPUs (Intel Xeon).", "The learned potential PET-MAD, relaxations of the shaken end members, with the choice of their supercell (60 atoms): 23 s on 4 vCPUs (Intel Xeon).", "icet and the learned potential PET-MAD, search for a special quasirandom structure, and its relaxation to start DFT from (60 atoms): 23 s on 4 vCPUs (Intel Xeon).", "Together these used 1.9 vCPU-hours.", "Its runs, timed or not, include those on its pure end members."]}}